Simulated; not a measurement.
{"material": "YAu on c-BN(001)", "family": "contacts to nitride semiconductors", "design": {"semiconductor": "c-BN", "face": "(001)", "contact": "YAu"}, "name": "YAu on c-BN(001)", "semiconductor": "c-BN", "semiconductor_face": "(001)", "contact": "YAu", "contact_structure": "relaxed from COD 1510318", "contact_space_group": "Pm-3m", "spin": "none, so any magnetic order is left out", "terminating_element": null, "segregated_element": null, "method": "Periodic cells of alternating semiconductor and contact, each with two interfaces and its own orientation of the contact, which takes the strain. The learned potential PET-MAD chose each cell's endings and arrangement. Our DFT code then relaxed all but the semiconductor's middle in r²SCAN (PAW, 480 eV). A barrier joins r²SCAN's Fermi level to the bulk's HSE06 band edges through the electrostatic potential in that middle, with spin–orbit coupling in the valence edge. It and the interface energy are means of the cell's two interfaces. The interface energy is against the bulk semiconductor and the strained contact, whose strain energy is the learned potential's, at the chemical potentials given, which are in the middle of any range that is left free, and against the pure element for any added atoms. That with no reservoir has each cell at the potentials that favour it least, of those that the two crystals allow. A relaxation has settled once its forces are under 0.12 eV/Å and the next step promises under 0.03 eV, or once they are under 0.35 eV/Å and two steps have gained under 0.03 eV.", "check_against_measurements": {"summary": "This method failed its comparison with measurements on such contacts. Against published electron barriers of 13 contacts on GaN and AlN, it was 1.16 eV off (root mean square), though studies of n-type and p-type layers differ by more than that among themselves. Within one study, the difference between two contacts was 1.00 eV off, which is worse than the 0.42 eV of predicting none. AlGaN₂, BN, most compounds and interface energies are unchecked. That comparison came before the search was made to favour stoichiometric faces, and a rerun of most of its cases was still worse than predicting none. The calculated gaps of GaN and AlN are 3.15 and 5.61 eV, against a measured 3.43 (Liu et al., MRS Proceedings) and 6.02 (Physical Review B 82, 075208, 2010). So these values are this method's, and aren't known to be a real contact's.", "properties": {}}, "notes": ["with one cell, the barrier is that of the arrangement found, and another search could give a different one", "every interface is clean and at 0 K; the search lets the outer 3 to 4 Å of each crystal mix, which for a reactive metal can take up most or all of the contact, as that may be only 11 Å thick", "the search is short and can miss the lowest arrangement, and the barriers have no image lowering or band bending", "the k-mesh is shifted to leave out the zone's centre, so states at a band's very edge aren't sampled; a negative barrier means that the Fermi level lies in the band, and its size is rough", "VASP supplied the band edges' small steps from the k-mesh to the true extrema, and the spin–orbit shift", "in choosing the cells, any more or less N than a stoichiometric face has was priced at whichever end of the semiconductor's range of chemical potentials favours it least"], "electron_barrier_eV": 3.2, "hole_barrier_eV": 2.58, "hse06_band_gap_eV": 5.78, "interface_energy_J_per_m2": 2.22, "interface_energy_with_no_reservoir_J_per_m2": 3.61, "values_are": "means over the cells", "cells_without_a_result": 0, "barrier_standard_error_eV": 0.27, "barrier_standard_error_is": "from the 0.27 eV by which such a contact's cells usually scatter", "chemical_potentials_against_the_elements_eV": {"B": -1.32, "N": -1.32, "Y": -0.94, "Au": -0.94}, "cells": [{"contact_face": "(100)", "contact_strains_percent": [0.8, 0.8], "area_angstrom2": 26.1, "formula": "Au8B36N38Y10", "electron_barrier_eV": 3.2, "hole_barrier_eV": 2.58, "interface_energy_J_per_m2": 2.22, "k_mesh": [6, 6, 1], "largest_force_eV_per_angstrom": 0.225, "relaxation_settled": true, "thickest_mixed_layer_angstrom": 0.0, "contact_atoms": 18, "contact_atoms_over_3.6_angstrom_from_the_semiconductors": 14, "structure_from_the_learned_potential": {"lattice_angstrom": [[5.11, 0.0, 0.0], [0.0, 5.11, 0.0], [-1.263, 1.278, 33.675]], "species": ["Au", "Au", "Y", "Y", "N", "N", "N", "B", "B", "B", "B", "N", "N", "N", "N", "B", "B", "B", "B", "N", "N", "N", "N", "B", "B", "B", "B", "N", "N", "N", "N", "B", "B", "B", "B", "N", "N", "N", "N", "B", "B", "B", "B", "N", "N", "N", "N", "B", "B", "B", "B", "N", "N", "N", "N", "B", "B", "B", "B", "N", "N", "N", "N", "B", "B", "B", "B", "N", "N", "N", "N", "B", "B", "B", "B", "N", "N", "N", "Y", "Y", "Au", "Au", "Y", "Y", "Au", "Au", "Y", "Y", "Au", "Au", "Y", "Y"], "cartesian_positions_angstrom": [[2.581, 3.874, -11.594], [5.081, 1.241, -11.593], [0.067, 3.757, -9.622], [2.482, 1.349, -9.621], [3.83, 2.555, -8.17], [1.275, 2.556, -8.145], [1.277, 0.001, -8.085], [2.549, 2.601, -7.33], [0.001, 2.51, -7.329], [0.262, 0.003, -7.054], [2.289, 5.107, -7.052], [5.096, 3.834, -6.325], [2.566, 1.275, -6.324], [5.092, 1.268, -6.324], [2.57, 3.839, -6.322], [3.837, 3.838, -5.406], [3.827, 1.271, -5.406], [1.274, 3.821, -5.387], [1.281, 1.289, -5.387], [3.832, 2.554, -4.519], [1.277, 2.554, -4.513], [1.276, -0.001, -4.51], [3.832, 5.109, -4.509], [2.561, 2.556, -3.602], [2.558, -0.0, -3.6], [5.104, 2.555, -3.602], [5.106, 0.001, -3.6], [2.555, 3.832, -2.71], [2.555, 1.278, -2.71], [5.11, 3.832, -2.71], [5.11, 1.278, -2.71], [3.832, 1.278, -1.807], [3.832, 3.832, -1.807], [1.278, 1.278, -1.807], [1.278, 3.832, -1.807], [3.832, 2.555, -0.903], [3.832, 5.11, -0.903], [1.278, 2.555, -0.903], [1.278, 5.11, -0.903], [0.0, 0.0, 0.0], [0.0, 2.555, 0.0], [2.555, 0.0, 0.0], [2.555, 2.555, 0.0], [0.0, 1.278, 0.903], [0.0, 3.832, 0.903], [2.555, 1.278, 0.903], [2.555, 3.832, 0.903], [1.278, 3.832, 1.807], [1.278, 1.278, 1.807], [3.832, 3.832, 1.807], [3.832, 1.278, 1.807], [1.278, 5.11, 2.71], [1.278, 2.555, 2.71], [3.832, 5.11, 2.71], [3.832, 2.555, 2.71], [2.556, 2.553, 3.601], [2.555, 0.004, 3.601], [0.0, 2.55, 3.602], [0.001, 0.007, 3.603], [2.554, 1.278, 4.509], [2.555, 3.833, 4.511], [5.11, 3.832, 4.512], [5.11, 1.278, 4.519], [1.265, 3.829, 5.387], [3.845, 3.836, 5.388], [1.284, 1.282, 5.407], [3.826, 1.274, 5.407], [1.286, 0.016, 6.322], [3.827, 2.54, 6.323], [1.28, 2.543, 6.324], [3.83, 0.014, 6.325], [2.551, 4.845, 7.053], [2.56, 2.822, 7.054], [5.068, 2.559, 7.333], [0.046, 5.108, 7.333], [2.555, 3.833, 8.086], [5.11, 3.833, 8.147], [0.002, 1.278, 8.173], [3.913, 5.036, 9.629], [1.206, 2.624, 9.629], [1.317, 0.035, 11.603], [3.803, 2.527, 11.603], [1.267, 2.573, 13.259], [3.86, -0.019, 13.26], [3.796, 2.51, 15.025], [1.326, 0.05, 15.026], [1.273, 2.57, 16.841], [3.854, -0.016, 16.841], [3.8, 2.508, 18.658], [1.326, 0.052, 18.658], [1.273, 2.575, 20.422], [3.861, -0.022, 20.422]]}, "structure_relaxed_in_r2scan": {"lattice_angstrom": [[5.11, 0.0, 0.0], [0.0, 5.11, 0.0], [-1.264, 1.283, 33.58]], "species": ["Au", "Au", "Y", "Y", "N", "N", "N", "B", "B", "B", "B", "N", "N", "N", "N", "B", "B", "B", "B", "N", "N", "N", "N", "B", "B", "B", "B", "N", "N", "N", "N", "B", "B", "B", "B", "N", "N", "N", "N", "B", "B", "B", "B", "N", "N", "N", "N", "B", "B", "B", "B", "N", "N", "N", "N", "B", "B", "B", "B", "N", "N", "N", "N", "B", "B", "B", "B", "N", "N", "N", "N", "B", "B", "B", "B", "N", "N", "N", "Y", "Y", "Au", "Au", "Y", "Y", "Au", "Au", "Y", "Y", "Au", "Au", "Y", "Y"], "cartesian_positions_angstrom": [[2.571, 3.881, -11.63], [5.075, 1.225, -11.63], [0.058, 3.772, -9.554], [2.48, 1.333, -9.553], [3.823, 2.553, -8.162], [1.267, 2.552, -8.137], [1.27, -0.003, -8.147], [2.543, 2.607, -7.312], [-0.009, 2.499, -7.312], [0.212, 0.003, -7.108], [2.329, 5.104, -7.106], [5.107, 3.831, -6.323], [2.545, 1.278, -6.32], [5.106, 1.264, -6.316], [2.548, 3.842, -6.316], [3.834, 3.84, -5.433], [3.821, 1.268, -5.434], [1.268, 3.824, -5.396], [1.274, 1.288, -5.394], [3.832, 2.554, -4.531], [1.279, 2.557, -4.505], [1.27, 0.0, -4.501], [3.828, 5.109, -4.519], [2.565, 2.556, -3.611], [2.555, -0.002, -3.611], [5.1, 2.554, -3.612], [5.098, 0.002, -3.609], [2.555, 3.832, -2.71], [2.555, 1.278, -2.71], [5.11, 3.832, -2.71], [5.11, 1.278, -2.71], [3.832, 1.278, -1.807], [3.832, 3.832, -1.807], [1.278, 1.278, -1.807], [1.278, 3.832, -1.807], [3.832, 2.555, -0.903], [3.832, 5.11, -0.903], [1.278, 2.555, -0.903], [1.278, 5.11, -0.903], [0.0, 0.0, 0.0], [0.0, 2.555, 0.0], [2.555, 0.0, 0.0], [2.555, 2.555, 0.0], [0.0, 1.278, 0.903], [0.0, 3.832, 0.903], [2.555, 1.278, 0.903], [2.555, 3.832, 0.903], [1.278, 3.832, 1.807], [1.278, 1.278, 1.807], [3.832, 3.832, 1.807], [3.832, 1.278, 1.807], [1.278, 5.11, 2.71], [1.278, 2.555, 2.71], [3.832, 5.11, 2.71], [3.832, 2.555, 2.71], [2.557, 2.555, 3.612], [2.553, 0.003, 3.61], [-0.002, 2.548, 3.612], [0.002, 0.008, 3.614], [2.553, 1.277, 4.514], [2.554, 3.836, 4.508], [5.11, 3.832, 4.51], [5.109, 1.28, 4.528], [1.267, 3.834, 5.402], [3.842, 3.836, 5.402], [1.285, 1.285, 5.431], [3.823, 1.275, 5.43], [1.287, 0.005, 6.321], [3.82, 2.554, 6.321], [1.275, 2.558, 6.322], [3.827, 0.002, 6.322], [2.548, 4.894, 7.11], [2.557, 2.775, 7.109], [5.056, 2.562, 7.313], [0.049, 5.113, 7.312], [2.554, 3.834, 8.149], [5.109, 3.838, 8.139], [-0.003, 1.282, 8.162], [3.887, 5.048, 9.554], [1.217, 2.626, 9.555], [1.329, 0.028, 11.632], [3.783, 2.535, 11.632], [1.257, 2.572, 13.213], [3.855, -0.009, 13.212], [3.804, 2.536, 15.015], [1.311, 0.026, 15.015], [1.271, 2.568, 16.793], [3.844, -0.005, 16.792], [3.812, 2.528, 18.57], [1.306, 0.034, 18.57], [1.267, 2.58, 20.372], [3.85, -0.017, 20.371]]}}], "notes_on_the_results": {"notes": ["the search could add or remove atoms at the chemical potentials given, as if from a reservoir, and the interface energy includes what that gained; had the two crystals been their only source, with pure elements left over, the same cells would give 3.61 J/m², or less if those elements reacted in turn"]}, "run_times": ["structure search with the learned potential PET-MAD (92 atoms): 564 s on 16 vCPUs (AMD EPYC).", "r²SCAN relaxation in our DFT code (92 atoms): 215 s on 16 vCPUs (AMD EPYC).", "r²SCAN single point in our DFT code (92 atoms): 137 s on 16 vCPUs (AMD EPYC)."]}